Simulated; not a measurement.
{"formula": "Na3ZnB5O10", "space_group": "P2_1/c", "property": "effective masses", "method": {"name": "r²SCAN without spin–orbit coupling or phonons, as the bare bands' conductivity masses, averaged over each edge's carriers at 300 K", "program": "The DFT code and BoltzTraP2 26.3.1", "known_error": "We have no test on bands as narrow as its holes', whose masses depend strongly on the functional, and whose real carriers often hop as small polarons, while in our tests the electrons' masses of 12 semiconductors were 8% off HSE06's."}, "notes": ["A carrier's mass is the harmonic mean over directions.", "The distance to the next band is the least at one k-point, among the states within 0.1 eV of the edge.", "Coordinates of k are in the reciprocal axes of the conventional cell.", "The remaining notes are on the crystal's structure and ground state.", "The gap in r²SCAN is typically 20 to 30% too narrow, by our tests."], "structure": {"cell": {"a": 6.505, "b": 18.164, "c": 7.9, "beta": 114.22}, "sites": [["Na", "4e", 0.1291, 0.0694, 0.3428], ["Na", "4e", 0.1674, 0.0803, 0.8918], ["Na", "4e", 0.2948, 0.741, 0.4201], ["Zn", "4e", 0.3566, 0.5959, 0.1978], ["B", "4e", 0.0503, 0.1952, 0.5015], ["B", "4e", 0.2956, 0.2032, 0.1698], ["B", "4e", 0.3171, 0.5768, 0.8414], ["B", "4e", 0.3274, 0.5714, 0.5357], ["B", "4e", 0.4374, 0.1658, 0.7292], ["O", "4e", 0.0863, 0.229, 0.0407], ["O", "4e", 0.126, 0.674, 0.1491], ["O", "4e", 0.1998, 0.1455, 0.6235], ["O", "4e", 0.2436, 0.5455, 0.6626], ["O", "4e", 0.2588, 0.5434, 0.9652], ["O", "4e", 0.2603, 0.5402, 0.3683], ["O", "4e", 0.3301, 0.1304, 0.1953], ["O", "4e", 0.4319, 0.6425, 0.8751], ["O", "4e", 0.4607, 0.2455, 0.7586], ["O", "4e", 0.477, 0.6298, 0.5881]], "relaxed_in": "r²SCAN", "starting_structure": "a calculated one from the Materials Project"}, "values": {"electron_mass_mₑ": 0.56, "electron_masses_by_direction_mₑ": {"along [10−1]": 0.5, "at 12° from [101]": 0.59, "along b": 0.61}, "electron_density_of_states_mass_mₑ": 0.56, "effective_density_of_conduction_states_at_300_K_per_cm3": 1.1e+19, "conduction_bottom_at": "Γ", "distance_to_the_next_conduction_band_eV": 0.24, "hole_mass_mₑ": 8.6, "hole_masses_by_direction_mₑ": {"at 6° from [101]": 4.6, "at 6° from [10−1]": 10, "along b": 27}, "hole_density_of_states_mass_mₑ": 10, "effective_density_of_valence_states_at_300_K_per_cm3": 8.1e+20, "valence_top_at": "near k = (0.27, 0, −0.41)", "distance_to_the_next_valence_band_eV": 0.0}, "ground_state": {"method": "r²SCAN", "program": "dft", "energy_above_hull_meV_per_atom": 0, "magnetic_order": "none"}, "run_times": {"this_property": ["r²SCAN single point with band energies, 7 runs (76 atoms, 12 k-points): from 12 s (bands at 1 k-point) to 3.5 min (bands at 320 k-points) on 16 vCPUs (AMD EPYC), summing to 12 min.", "BoltzTraP2, band interpolation and Boltzmann transport (76 atoms, 14 bands, 544 irreducible k-points): 20 s on 4 vCPUs (AMD EPYC).", "Together these used 3.3 vCPU-hours."]}}